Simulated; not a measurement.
{"series": "Mo(CH2CHCH2)(Cp)* (Cp is cyclopentadienyl, C5H5), on the clean faces of conductors", "what_changes": "the face", "about": "These values are gathered from the members' own records, and the series may have further members that aren't given here. A pair of members is compared in the methods that have both. The methods disagree on it if two put it in opposite orders, each by more than any stated margin, and it's otherwise too close to tell if one is within that margin. Signs are counted likewise. A percentage is null where the mean size is within the margin. Agreement between methods doesn't show that they're right.", "quantities": [{"quantity": "the energy of Mo(solid) + 8 CH4(g) → Mo(CH2CHCH2)(Cp)* + 11 H2(g), in eV", "methods_and_checks": ["Plane-wave PAW DFT. rev-vdW-DF2 made the structures and vibrations, from starts that learned potentials proposed, and r²SCAN+rVV10, optB88-vdW and RPBE are single points on those structures. optB88-vdW is close kin to rev-vdW-DF2, so their agreement shows little, and RPBE has no dispersion, so it binds large fragments too weakly. A star marks what is adsorbed. Each fragment is alone in its cell on a clean face, where a film that grows is crowded and rough. Energies are electronic, with no zero-point energy unless they say so. Against 9 binding energies of H, O and small molecules on Ru, Rh and Ir, derived from measurements, the mean absolute error was 0.33 eV (29% of the mean size) in rev-vdW-DF2, 0.49 (43%) in r²SCAN+rVV10, 0.33 (29%) in optB88-vdW and 0.29 (25%) in RPBE. In rev-vdW-DF2, all of them were too strong. RPBE's error is mostly that of NH₃ and two alkanes, which it binds too weakly or not at all. In rev-vdW-DF2, 7 differences between them of over 0.2 eV (0.61 on average) were 25% off, and 100% had the right sign. So rev-vdW-DF2 missed our pass mark (0.2 eV and 25%, with differences under 50% off and 85% right in sign). Trends between faces are barely tested. No measured case had a halogen, a precursor or a large ligand, or was on Mo or a compound. In all 26 whole reactions that were checked against tabulated enthalpies (of metal halides, carbonyls and RuO₄), all four methods put the way from the gaseous precursor to the film too far uphill, by a mean 1.6 to 1.9 eV a molecule (47% to 57% of the mean size). Their spread doesn't show this error, and how it's shared among the steps is unknown."], "members": [{"member": "Mo(110)", "rev-vdW-DF2": 6.02, "r²SCAN+rVV10": 6.72, "optB88-vdW": 6.14, "RPBE": 8.8}, {"member": "Mo(111)", "note": "It has a ring that lies on the slab, and holds its Mo by only one carbon, so it's well on the way to splitting.", "rev-vdW-DF2": 5.35, "r²SCAN+rVV10": 5.98, "optB88-vdW": 5.48, "RPBE": 8.17}, {"member": "Mo(321)", "rev-vdW-DF2": 4.9, "r²SCAN+rVV10": 5.51, "optB88-vdW": 5.16, "RPBE": 8.11}], "agreement": {"margin": 0.05, "all methods but RPBE": {"on_each_member's_sign": {"agree": 3, "disagree": 0}, "on_each_pair's_order": {"agree": 3, "disagree": 0}}, "all methods": {"on_each_member's_sign": {"agree": 3, "disagree": 0}, "on_each_pair's_order": {"agree": 3, "disagree": 0}}, "r²SCAN+rVV10 against rev-vdW-DF2": {"on_each_member's_sign": {"agree": 3, "disagree": 0}, "on_each_pair's_order": {"agree": 3, "disagree": 0}, "mean_difference": 0.647, "mean_absolute_difference_as_percent_of_the_mean_size": 11.9, "mean_absolute_difference_in_changes_between_members_as_percent_of_their_mean_size": 8.0}, "optB88-vdW against rev-vdW-DF2": {"on_each_member's_sign": {"agree": 3, "disagree": 0}, "on_each_pair's_order": {"agree": 3, "disagree": 0}, "mean_difference": 0.17, "mean_absolute_difference_as_percent_of_the_mean_size": 3.1, "mean_absolute_difference_in_changes_between_members_as_percent_of_their_mean_size": 12.5}, "RPBE against rev-vdW-DF2": {"on_each_member's_sign": {"agree": 3, "disagree": 0}, "on_each_pair's_order": {"agree": 3, "disagree": 0}, "mean_difference": 2.94, "mean_absolute_difference_as_percent_of_the_mean_size": 54.1, "mean_absolute_difference_in_changes_between_members_as_percent_of_their_mean_size": 38.4}}}]}